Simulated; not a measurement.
{"material": "AlN with Zn on 8.33% of the cation sites and Hf on 8.33% of the cation sites, as a (0001) film at -2% biaxial strain", "wanted": "its permittivity, stiffness and piezoelectric constants", "series": ["AlN with 4 X on cation sites and 4 Hf on cation sites, in a cell of 48 formula units, as a film at -2% strain: the element X changes", "AlN with 4 Zn on cation sites and 4 X on cation sites, in a cell of 48 formula units, as a film at -2% strain: the element X changes", "AlN with 4 Zn on cation sites and 4 Hf on cation sites, in a cell of 48 formula units, as a film: the strain changes", "AlN with n Zn on cation sites and n Hf on cation sites, in a cell of 48 formula units, as a film at -2% strain: the number n changes"], "method": "Plane-wave PAW DFT in our DFT code, at 0 K, in a neutral periodic cell of 48 formula units, Al40Zn4Hf4N48, with a smooth cutoff centred at 570 eV (510 in HSE06). Structures were searched with the learned potential PET-MAD, and relaxed on the forces of r²SCAN+rVV10. The cations are in one fixed quasi-random arrangement. The film is a bulk cell with no surfaces, whose plane is held at this strain from the same composition's stress-free wurtzite phase (positive is tensile). Its height is free. Values in r²SCAN, PBEsol and LDA are each relaxed again in that functional, on its own lattice. Gaps are between the last filled and the first empty level on four k-points that include Γ, after a search for lower electronic states, and HSE06's are on the r²SCAN+rVV10 structures. Optical permittivities and Born charges are by perturbation theory, on k-points that our DFT code refines. The ions' harmonic response, the stiffness and the Berry phases are by finite differences on the k-point (¼, ¼, ¼).", "definitions": "Permittivities are relative and at fixed strain, stiffnesses are at fixed field, and piezoelectric constants are the proper ones. All are those of one domain, with no part from moving walls, hopping defects or a change of phase. Axis 3 is c, from a cation to the anion that it bonds along c, and the tensors are averaged about it. d33f = e33/C33 and e31f = e31 − e33·C13/C33 are a clamped film's, kt² = e33²/(e33² + ε₀·ε33·C33), and the sound speed is the longitudinal one at open circuit. Stiffnesses are the slopes of the stress in the strained state, and C13 is that of σ3. The effective polar frequency is that at which one vibration with all the Born charges' strength would give the ions' part of the permittivity. The shifts are means along axis 3, for a field or a strain along it, and linearity is tested only there. Coordinations are Hoppe's effective ones.", "known_errors": ["Mean errors of r²SCAN+rVV10 against measurements at room temperature, with marks that were set beforehand: undoped wurtzites' stiffness, 5% on 15 values (mark 10%); undoped wurtzites' piezoelectric constants, 17% on 6 values (mark 20%); undoped wurtzites' static permittivity, 8% on 5 values (mark 15%); AlScN's stiffness, 5% on 14 values (mark 10%) and 8% on 6 changes with doping (mark 50%); AlScN's piezoelectric constants e, 10% on 11 values (mark 20%) and 22% on 2 changes with doping (mark 50%); AlScN's piezoelectric constants d, 13% on 7 values (mark 30%); d33 in wurtzite alloys other than AlScN, 57% on 4 values (mark 30%), which misses; their gain in d33, 37% on 6 changes with doping (mark 50%); AlN alloys' coupling, 36% on 7 values (mark 30%) and 65% on 2 changes with doping (mark 50%), which misses; AlN alloys' sound speed, 6% on 5 values (mark 7%) and 20% on 3 changes with doping (mark 50%); AlN alloys' static permittivity, 19% on 8 values (mark 20%); wurtzites' optical permittivity, 12% on 11 values (mark 10%) and 37% on 5 changes with doping (mark 50%), which misses.", "For AlN and its alloys alone, the sizes were off by these amounts: static permittivity −35 to +15% (9 values); constants e −13 to +24% (14 values); constants d −22 to +28% (9 values); coupling −4 to +94% (7 values); stiffness −16 to +14% (19 values); optical permittivity −6 to −3% (3 values).", "Most alloys' measured values are films' or resonators', and laboratories differ by up to about half, so that error may not all be the method's. Strained films, GaN's piezoelectric constants and hosts other than AlN, GaN and ZnO weren't checked against measurements.", "Against denser k-meshes, in three alloys, the semilocal permittivities, stiffnesses and e33 moved by 0.2% at most, and the shears' e by under 2%.", "In 8 polar cells VASP, along our DFT code's patterns of shifts, differed on average by 12.6% in the ions' part of ε33, 1.2% in e33 and 0.3% in C33.", "In 12 nitride alloys, the standard deviation between two or three quasi-random arrangements was 0 to 8% in e33, 1 to 12% in d33f and 0 to 5% in ε33."], "phases": {"wurtzite": {"static_permittivity_33": {"r²SCAN+rVV10": 10.76, "r²SCAN": 10.83, "PBEsol": 11.52, "LDA": 11.2}, "static_permittivity_11": {"r²SCAN+rVV10": 8.3, "r²SCAN": 8.31, "PBEsol": 8.86, "LDA": 8.67}, "optical_permittivity_33": {"r²SCAN+rVV10": 4.9, "r²SCAN": 4.88, "PBEsol": 5.37, "LDA": 5.28}, "optical_permittivity_11": {"r²SCAN+rVV10": 4.59, "r²SCAN": 4.57, "PBEsol": 5.0, "LDA": 4.92}, "e33_C_per_m2": {"r²SCAN+rVV10": 1.4, "r²SCAN": 1.35, "PBEsol": 1.48, "LDA": 1.55}, "e31_C_per_m2": {"r²SCAN+rVV10": -0.78, "r²SCAN": -0.76, "PBEsol": -0.8, "LDA": -0.83}, "e15_C_per_m2": {"r²SCAN+rVV10": -0.46, "r²SCAN": -0.45, "PBEsol": -0.48, "LDA": -0.5}, "d33f_pm_per_V": {"r²SCAN+rVV10": 3.72, "r²SCAN": 3.6, "PBEsol": 4.25, "LDA": 4.25}, "e31f_C_per_m2": {"r²SCAN+rVV10": -1.23, "r²SCAN": -1.19, "PBEsol": -1.32, "LDA": -1.37}, "thickness_coupling_kt2_percent": {"r²SCAN+rVV10": 5.2, "r²SCAN": 4.8, "PBEsol": 5.8, "LDA": 6.2}, "C33_GPa": {"r²SCAN+rVV10": 376, "r²SCAN": 374, "PBEsol": 348, "LDA": 366}, "C11_GPa": {"r²SCAN+rVV10": 393, "r²SCAN": 392, "PBEsol": 365, "LDA": 383}, "C12_GPa": {"r²SCAN+rVV10": 170, "r²SCAN": 167, "PBEsol": 163, "LDA": 172}, "C13_GPa": {"r²SCAN+rVV10": 122, "r²SCAN": 119, "PBEsol": 121, "LDA": 128}, "C44_GPa": {"r²SCAN+rVV10": 96, "r²SCAN": 97, "PBEsol": 87, "LDA": 90}, "sound_speed_along_c_km_per_s": {"r²SCAN+rVV10": 9.42, "r²SCAN": 9.4, "PBEsol": 9.13, "LDA": 9.26}, "gap_eV": {"r²SCAN+rVV10": 2.94, "r²SCAN": 2.96, "PBEsol": 2.53, "LDA": 2.51, "HSE06": 3.76}, "lattice_constants_A": {"r²SCAN+rVV10": [3.098, 5.077], "r²SCAN": [3.102, 5.084], "PBEsol": [3.106, 5.086], "LDA": [3.081, 5.045]}, "what_explains_them_in_r²SCAN+rVV10": {"c_over_a": 1.638, "mean_u": 0.3785, "least_and_most_buckling_of_a_column_A": [0.41, 0.68], "volume_per_cation_site_A3": 21.1, "density_g_per_cm3": 4.471, "by_element": {"Al": {"coordination": 4.0, "bond_A": 1.876, "bader_charge_e": 2.5, "born_charge_11_33_e": [2.57, 2.71], "shift_against_N_pm_per_MV_per_cm": 0.21, "shift_against_N_pm_per_percent_of_strain": 0.79}, "Zn": {"coordination": 4.0, "bond_A": 2.013, "bader_charge_e": 1.09, "born_charge_11_33_e": [1.74, 1.96], "shift_against_N_pm_per_MV_per_cm": 0.28, "shift_against_N_pm_per_percent_of_strain": 0.92}, "Hf": {"coordination": 4.0, "bond_A": 2.02, "bader_charge_e": 2.31, "born_charge_11_33_e": [3.55, 4.1], "shift_against_N_pm_per_MV_per_cm": 0.41, "shift_against_N_pm_per_percent_of_strain": 2.14}, "N": {"coordination": 3.9, "bond_A": 1.893, "bader_charge_e": -2.37, "born_charge_11_33_e": [-2.59, -2.76]}}, "mean_stress_in_the_plane_GPa": -9.1, "effective_polar_frequency_11_33_per_cm": [662, 561], "ions'_part_of_the_permittivity_33": {"linear": 5.86, "between fields of ±1 MV/cm": 5.86}, "with_the_ions_clamped": {"e33_C_per_m2": -0.62, "C33_GPa": 481}, "ions'_part_of_e33_C_per_m2": {"linear": 2.02, "between strains of ±0.5%": 2.02}}}}, "changes": {"from": "AlN with Zn on 8.33% of the cation sites and Hf on 8.33% of the cation sites, as a (0001) film at 0% biaxial strain", "the wurtzite phase's static permittivity along c": {"r²SCAN+rVV10": -0.57, "r²SCAN": -0.58, "PBEsol": -0.68, "LDA": -0.65, "methods_agree_on_the_sign": "yes"}, "the wurtzite phase's e33, in C/m²": {"r²SCAN+rVV10": -0.36, "r²SCAN": -0.35, "PBEsol": -0.38, "LDA": -0.38, "methods_agree_on_the_sign": "yes"}, "the wurtzite phase's d33 with its plane clamped, in pm/V": {"r²SCAN+rVV10": -1.71, "r²SCAN": -1.65, "PBEsol": -1.99, "LDA": -1.96, "methods_agree_on_the_sign": "yes"}, "the wurtzite phase's thickness coupling kt², in %": {"r²SCAN+rVV10": -3.5, "r²SCAN": -3.3, "PBEsol": -3.9, "LDA": -4.1, "methods_agree_on_the_sign": "yes"}, "the wurtzite phase's C33, in GPa": {"r²SCAN+rVV10": 53, "r²SCAN": 51, "PBEsol": 51, "LDA": 55, "methods_agree_on_the_sign": "yes"}}, "r²SCAN+rVV10_structure_of_the_wurtzite_phase": {"cell_A": [[9.295, 0.0, 0.0], [0.0, 10.733, 0.0], [0.0, 0.0, 10.153]], "fractional_positions": {"Al": "0.9987 0.0001 0.9972; 0.1658 0.2468 0.9981; 0.0019 0.1615 0.2503; 0.1656 0.4080 0.2492; 0.0000 0.9990 0.5009; 0.1647 0.2439 0.5016; 0.0002 0.1652 0.7494; 0.1641 0.4127 0.7539; 0.0040 0.5022 0.9943; 0.1604 0.7553 0.9942; 0.0015 0.6726 0.2537; 0.1639 0.9254 0.2505; 0.9980 0.5009 0.5088; 0.1624 0.7584 0.5039; 0.0007 0.6679 0.7496; 0.1657 0.9192 0.7499; 0.3334 0.0005 0.9957; 0.5014 0.2468 0.9982; 0.3321 0.1666 0.2488; 0.5004 0.4033 0.2471; 0.5029 0.2422 0.5005; 0.3343 0.1651 0.7496; 0.3323 0.4929 0.9979; 0.5001 0.7556 0.9889; 0.4994 0.9297 0.2532; 0.5008 0.7590 0.5098; 0.4993 0.9202 0.7500; 0.8322 0.2450 0.9924; 0.6663 0.1596 0.2514; 0.6683 0.9985 0.5001; 0.8337 0.2450 0.5062; 0.6650 0.1650 0.7490; 0.8339 0.4154 0.7536; 0.6633 0.4990 0.9894; 0.8367 0.7534 0.9920; 0.8370 0.9228 0.2518; 0.6712 0.4977 0.5129; 0.8367 0.7525 0.5081; 0.6676 0.6686 0.7504; 0.8342 0.9183 0.7498", "Zn": "0.3322 0.0025 0.5031; 0.5016 0.4100 0.7551; 0.3311 0.6712 0.7589; 0.6672 0.9999 0.0002", "Hf": "0.3278 0.6699 0.2299; 0.3352 0.4969 0.5019; 0.8371 0.4128 0.2472; 0.6679 0.6747 0.2514", "N": "0.9993 0.0021 0.1856; 0.1625 0.2471 0.1863; 0.9978 0.1654 0.4376; 0.1522 0.4116 0.4353; 0.9992 0.0020 0.6868; 0.1653 0.2488 0.6885; 0.0004 0.1662 0.9365; 0.1651 0.4135 0.9408; 0.0132 0.5083 0.1848; 0.1505 0.7625 0.1832; 0.9990 0.6644 0.4400; 0.1559 0.9151 0.4322; 0.0001 0.4993 0.6936; 0.1564 0.7563 0.6869; 0.0004 0.6657 0.9366; 0.1651 0.9189 0.9384; 0.3312 0.0022 0.1869; 0.5031 0.2421 0.1877; 0.3324 0.1806 0.4315; 0.5180 0.4108 0.4339; 0.3311 0.0001 0.6994; 0.4998 0.2383 0.6824; 0.3326 0.1682 0.9395; 0.4984 0.4146 0.9531; 0.3333 0.4832 0.1940; 0.5021 0.7682 0.1785; 0.3336 0.6785 0.4363; 0.5096 0.9138 0.4351; 0.3229 0.4965 0.6946; 0.5079 0.7546 0.6913; 0.3299 0.6641 0.9725; 0.4909 0.9151 0.9334; 0.6698 0.9980 0.1997; 0.8341 0.2377 0.1831; 0.6712 0.1653 0.4382; 0.8350 0.4150 0.4481; 0.6692 0.9996 0.6869; 0.8343 0.2503 0.6911; 0.6661 0.1756 0.9322; 0.8358 0.4171 0.9458; 0.6569 0.4978 0.1816; 0.8446 0.7567 0.1834; 0.6675 0.6651 0.4516; 0.8352 0.9141 0.4395; 0.6767 0.5041 0.6938; 0.8347 0.7505 0.6917; 0.6676 0.6675 0.9420; 0.8434 0.9132 0.9330"}}, "run_times": ["one phase's search with PET-MAD, and its r²SCAN+rVV10 relaxations in our DFT code (96 atoms): 215 s on 4 vCPUs (AMD EPYC).", "one phase's search with PET-MAD, and its r²SCAN+rVV10 relaxations in our DFT code (96 atoms): 157 s on 8 vCPUs (AMD EPYC).", "one phase's r²SCAN+rVV10 relaxations in our DFT code as a clamped film, with starts and steps from PET-MAD (96 atoms): 280 s on 8 vCPUs (Intel Xeon).", "r²SCAN+rVV10 relaxations and responses to fields and strains, for 1 phase, in our DFT code (96 atoms): 1,296 s on 16 vCPUs (Intel Xeon).", "the phases relaxed again in r²SCAN, in our DFT code, with steps from PET-MAD (96 atoms): 53 s on 8 vCPUs (AMD EPYC).", "r²SCAN relaxations and responses to fields and strains, for 1 phase, in our DFT code (96 atoms): 649 s on 16 vCPUs (Intel Xeon).", "the phases relaxed again in PBEsol, in our DFT code, with steps from PET-MAD (96 atoms): 43 s on 8 vCPUs (AMD EPYC).", "PBEsol relaxations and responses to fields and strains, for 1 phase, in our DFT code (96 atoms): 669 s on 16 vCPUs (AMD EPYC).", "the phases relaxed again in LDA, in our DFT code, with steps from PET-MAD (96 atoms): 136 s on 8 vCPUs (Intel Xeon).", "LDA relaxations and responses to fields and strains, for 1 phase, in our DFT code (96 atoms): 324 s on 16 vCPUs (Intel Xeon).", "HSE06 single points in our DFT code, with a search for lower electronic states (96 atoms): 126 s on 16 vCPUs (AMD EPYC)."]}